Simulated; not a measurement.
{"formula": "Ba4Sb2N", "space_group": "I4/mmm", "property": "optical response and colour of a metal", "method": {"name": "r²SCAN+rVV10", "program": "dft", "known_error": "In our tests on 21 metals, its reflectance near 633 nm missed the measured one by 4 percentage points in the median, but by 19 to 28 in copper, TiN and AuAl₂, and in an earlier test by 38 in VN."}, "notes": ["The spectrum is that of independent particles, without local fields or spin–orbit coupling. The free electrons' damping isn't calculated, but taken as 0.1 eV. The transitions between bands are smeared by 0.1 eV, and their lifetimes, which would smooth peaks and dips, are left out.", "A reflectance is a flat surface's at normal incidence, and the colour is that of its mirror reflection in daylight. They and ε are means over polarisations. The film is free-standing and has that mean ε, and the sunlight is AM1.5G. The sphere is far smaller than the wavelength, and a value for a range is a mean over photon energy. The dip is the lowest clear local minimum from 390 to 750 nm, and its place is only rough.", "These are the figures of the magnetic order that is given, and can change much with that order. The plasma energy and colour can be far off if the moments are false.", "The lowest plasmon is taken as the first energy at which ε₁ rises through zero with an ε₂ under 2, or under 5 if that zero is sharp. The strongest peak of energy loss can lie far higher.", "The remaining notes are on the crystal's structure and ground state.", "r²SCAN+rVV10 can give a metal moments that are too large, or that the real one lacks, and can choose the wrong order."], "caution": "The crystal's structure or ground state is in some doubt; see the notes after the results.", "structure": {"cell": {"a": 5.267, "c": 18.321}, "sites": [["Ba", "4c", 0, 0.5, 0], ["Ba", "4e", 0, 0, 0.1694], ["Sb", "4e", 0, 0, 0.3621], ["N", "2a", 0, 0, 0]], "relaxed_in": "r²SCAN+rVV10", "starting_structure": "a calculated one from the Alexandria database"}, "values": {"unscreened_plasma_energy_of_free_electrons_eV": 2.33, "least_unscreened_plasma_energy_over_polarisations_eV": 0.7, "polarisation_of_plasmon_and_onset": "across c", "lowest_plasmon_eV": 1.12, "interband_onset_eV": null, "width_of_clear_window_above_plasmon_eV": 0.5, "reflectance_percent": {"450 nm": 31, "550 nm": 33, "633 nm": 27, "650 nm": 26}, "permittivity_at_633_nm": {"ε1": 9.4, "ε2": 2.4}, "dip_in_reflectance": {"wavelength_nm": 390, "reflectance_percent": 26}, "interband_ε2": {"0.5 eV": 7.1, "0.75 eV": 2.5, "1 eV": 0.71, "1.25 eV": 0.48, "1.5 eV": 0.49, "2 eV": 2.6, "3 eV": 6.6, "5 eV": 8.2}, "colour_CIELAB": {"L*": 63, "a*": -6, "b*": 0, "C*": 6}, "sunlight_absorbed_by_an_opaque_piece_percent": 70, "daylight_through_a_10_nm_film_percent": 50, "width_of_hyperbolic_range_eV": 0.22, "absorption_of_a_small_sphere_in_water_um2_per_um3": {"400 to 700 nm": 11, "700 to 1350 nm": 7.5}, "mean_interband_ε2_from_800_to_2500_nm": 1.9}, "ground_state": {"method": "r²SCAN+rVV10", "program": "dft", "energy_above_hull_meV_per_atom": 85, "magnetic_order": "ferromagnetic", "kind_of_order_is_decided_in_this_method": false}, "notes_on_the_results": {"notes": ["The free electrons' plasma energy is 2.33 eV (2.8 across c and 0.7 along c). The plasmon is given for light polarised across c, where the crystal conducts best. With the transitions between bands, the lowest plasmon lies at 1.12 eV, where that polarisation's ε₁ rises through zero and ε₂, with the free electrons' part, is 0.92. By axis, the lowest plasmons are: 1.12 eV across c and none under 8 eV (a zero at 5.68 eV is too damped) along c.", "Up to 8 eV, the mean ε₂ of the transitions between bands has local peaks of 8.6 at 2.5 eV and 8.7 at 3.9 eV. For light polarised across c, the ε₂ of the transitions between bands is already over 1 at 0.3 eV, the lowest energy that is looked at, so no onset is given. But it falls under 1 higher up. Counting only energies below 5 eV, it stays there longest from 0.82 eV, and that stretch ends at 1.62 eV. It stays under 1 from the plasmon up to 1.62 eV, which is a clear window of 0.50 eV.", "At 633 nm, depending on the polarisation, it reflects 25% across c and 30% along c, a contrast of 5 points.", "Between 0.5 and 5 eV, a small sphere of it in water absorbs with its most prominent peak at 0.96 eV, where its cross-section for each volume is 48 μm² per μm³ and ε is −3.3 + 1.4i for the polarisation that absorbs most. The sphere's plasmon needs ε₁ near −3.5 and a small ε₂.", "From 0.83 eV to 1.05 eV the crystal is hyperbolic: ε₁ is negative for one polarisation and positive for another, and in both larger in size than ε₂. The loss matters least at 0.93 eV, where ε is −4.1 + 1.5i across c and 4.2 + 1.6i along c. Its lower end is set by the positive ε₁, and just beyond it ε is 2.4 + 2.6i along c. Its upper end is set by the negative ε₁, and just beyond it ε is −1.0 + 1.1i across c.", "The remaining notes are on the crystal's structure and ground state.", "The magnetic order is undecided, since the lowest states are too close to rank with confidence."]}, "run_times": {"this_property": ["r²SCAN+rVV10 single point with independent-particle optics (7 atoms, 392 k-points, 196-point k-mesh for the optics, 126 bands, k·p interpolation between the k-points, spin-polarised): 59 s on 16 vCPUs (Intel Xeon)."]}}